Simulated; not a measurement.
{"formula": "LaNiPt2", "space_group": "R-3m", "property": "magnetic ground state among collinear orders", "method": {"name": "r²SCAN", "program": "dft", "known_error": "On metals of V to Ni other than oxides and halides in our tests, it told rightly whether a magnet has a net moment or is an antiferromagnet in 82 of 96, made strong magnets' net moments 14% too large on average, and gave moments to 13 of 22 that have no magnetic order. Its competing phases and elements may have used any of our builds. Put on one zero, their energies agreed within 0.13 meV per atom in nine of ten, but about one magnetic run in fifty ended in another state."}, "notes": ["The moments are spins alone, and a site's is that within a sphere whose radius is about 0.4 of its atom's shortest bond.", "A label such as La1 counts that element's sites, in the structure's order.", "The values with spin–orbit coupling rest on a further run, with no atom moved and the spins started along c. All the others leave it out.", "Moments that are too large can reverse the polarisation's sign, as they do in iron.", "In our tests r²SCAN made most magnetic metals' net moments too large, a few by over half. A weak moment can be several times too large, and even a large one may not be real."], "caution": "Some of these results are doubtful; see the notes after them.", "structure": {"cell": {"a": 5.45, "c": 25.197}, "sites": [["La", "3a", 0, 0, 0], ["La", "6c", 0, 0, 0.1403], ["Ni", "3b", 0, 0, 0.5], ["Ni", "6c", 0, 0, 0.3329], ["Pt", "18h", 0.1667, 0.8333, 0.2523]], "relaxed_in": "r²SCAN", "starting_structure": "a calculated one from the Open Quantum Materials Database"}, "values": {"magnetic_order": "ferromagnetic", "kind_of_order_is_decided_in_this_method": true, "net_moment_μB_per_formula_unit": 0.45, "magnetisation_T": 0.073, "site_moments_μB": {"La1": -0.04, "La2": -0.03, "Ni1": 0.21, "Ni2": 0.54, "Pt": 0.08}, "spin_polarisation_at_fermi_level_percent": -17, "with_spin_orbit": {"sizes_of_spin_moments_μB": {"Ni": {"from": 0.22, "to": 0.52}}, "net_spin_moment_μB_per_formula_unit": 0.43}, "without_it_on_the_same_k_points": {"sizes_of_spin_moments_μB": {"Ni": {"from": 0.22, "to": 0.53}}, "net_spin_moment_μB_per_formula_unit": 0.43}, "list_of_orders": [{"order": "parallel spins", "energy_meV_per_magnetic_atom": 0}, {"order": "another order (0.6 μB on only 2/3 of the Ni)", "energy_meV_per_magnetic_atom": 7.1}, {"order": "spins opposed in all of the Ni2–Ni2 pairs at 3.15 Å (0.3 μB on Ni)", "energy_meV_per_magnetic_atom": 36}, {"order": "spins opposed in 1/3 of the Ni2–Ni2 pairs at 3.15 Å (0.3 μB on only 2/3 of the Ni)", "energy_meV_per_magnetic_atom": 40}]}, "ground_state": {"method": "r²SCAN", "program": "dft", "energy_above_hull_meV_per_atom": 34}, "notes_on_the_results": {"notes": ["By their coarse meshes of k-points, the list's energies can be several meV off.", "The polarisation is averaged over about 0.1 eV, and is negative since it favours the minority spin.", "This is the lowest state found from 12 collinear starts. The list's distances and energies, per magnetic atom, are from rougher runs with fewer k-points, on the structure relaxed from parallel spins. With the full k-points, and relaxed only where that promised a gain, the best other state lies 8.1 meV per magnetic atom higher. The list leaves out further states, from +41 up. The atoms that count as magnetic here are 2/3 of the Ni."]}}